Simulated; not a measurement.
{"fragment": "Si2H6", "formula": "Si2H6", "covered_by": "Si*, 4 in the cell, or 3.7 a nm²", "face": "Rh(211)", "about": "Part of a network of reactions for the thermal atomic layer deposition of Rh on itself. The slab was cut from the crystal at rev-vdW-DF2's lattice (a = 3.811 Å), and is 8.4 Å thick, with its lowest 50% of atoms held. It has (111) terraces three atoms wide, between (100) steps. In rev-vdW-DF2's tests of this slab with Cl, CO and an adatom, a finer k-mesh than the energies' moved an energy of adsorption by up to 0.02 eV (1.3%), a wider cell (where the site was the same) by 0.006 eV (0.4%), and more held layers by 0.03 eV (1.7%), where the percentages are of those energies' mean size. The clean slab has no moment in rev-vdW-DF2, but r²SCAN+rVV10 has a magnetic state that is 2 meV an atom lower, which isn't used.", "method": "Plane-wave PAW DFT in our DFT code. rev-vdW-DF2 made the structures and vibrations, from starts that learned potentials proposed, and r²SCAN+rVV10, optB88-vdW and RPBE are single points on those structures. optB88-vdW is close kin to rev-vdW-DF2, so their agreement shows little. RPBE has no dispersion, so it binds large fragments too weakly, to the slab and to each other. A star marks what is adsorbed. Energies are electronic, with no zero-point energy unless they say so. PET-MAD ran with D3 dispersion. The slab is Rh72, with its lowest 36 atoms held, in a cell of 1.07 nm² by 27.5 Å, with a dipole correction. Its k-mesh is 2×2 shifted for structures and 3×3 for energies, which are extrapolated from a Gaussian smearing of 0.2 eV. Each energy had a search for lower electronic states. rev-vdW-DF2's also tested for a magnet, and the other methods have spin only where it found one. In a bond or a structure the slab's atoms are marked (s) and the layer's (l), and z is from the slab's highest atom under the layer alone. Atoms count as bonded within 1.22 times the sum of their covalent radii plus 0.1 Å, and hollows of different stacking aren't told apart. The layer serves as the surface. Its atoms stay near their places in the lowest arrangement found in which all touch the slab, and none of the slab's moves by over about 1.8 Å. Each energy is taken against that layer alone. Whatever the equation names is added to the whole layer. Whether such a layer would form, or last at a process's temperature, isn't tested here.", "the_layer_alone_in_rev-vdW-DF2": {"copies_by_their_bonds": {"Si to 5 Rh": 4}, "contacts_of_bonding_length_between_copies": {"Si–Si": 2}}, "known_errors": ["Against 9 binding energies of H, O and small molecules on Ru, Rh and Ir, derived from measurements, the mean absolute error was 0.33 eV (29% of the mean size) in rev-vdW-DF2, 0.49 (43%) in r²SCAN+rVV10, 0.33 (29%) in optB88-vdW and 0.29 (25%) in RPBE. In rev-vdW-DF2, all of them were too strong. RPBE's error is mostly that of NH₃ and two alkanes, which it binds too weakly or not at all. In rev-vdW-DF2, 7 differences between them of over 0.2 eV (0.61 on average) were 25% off, and 100% had the right sign. So rev-vdW-DF2 missed our pass mark (0.2 eV and 25%, with differences under 50% off and 85% right in sign). Trends between faces are barely tested. No measured case had a halogen, a precursor or a large ligand, or was on Mo or a compound.", "That check is of clean faces. Among spectators only two values were checked, water's binding among O on Ru and CO's barrier to burning among O on Rh (with 0.44 of a layer, against the measured 0.5), and the mean absolute error was 0.18 eV (20% of the mean size) in rev-vdW-DF2, 0.33 (37%) in r²SCAN+rVV10, 0.18 (21%) in optB88-vdW and 0.27 (30%) in RPBE. These are too few for a pass.", "A lower arrangement may exist. A fragment that is no step's reactant has seldom had such a start.", "Of 161 random states and tops on covered faces, a search twice as long from another seed found one lower by over 0.1 eV for 29 (18%), by 1.12 eV at most, and only a higher one for 25. It found one for 1 of the 2 that had none.", "In 14 random cases with no spin in the narrower cells, VASP's r²SCAN+rVV10 gave the saddles' heights over their two ends within 0.008 eV of this program's on average (1.0% of their mean size), and 0.04 eV at worst."], "search": "The learned potential PET-MAD relaxed 40 starts. The starts brought the free molecule down onto the layer, so a lower form may lie behind a barrier. Another learned potential relaxed the lowest again, with more starts. DFT relaxed 2 of the proposed structures.", "outcome": "No minimum was found in which it and the layer both stay whole. In rev-vdW-DF2 the lowest of the starts that broke gave SiH2SiH2* + 2 H*.", "run_times": ["a search for a fragment's layers with the learned potential PET-MAD (97 atoms): 4,339 s on 16 vCPUs (AMD EPYC).", "anneals by molecular dynamics, and relaxations with a learned potential, and not DFT (76 atoms): 45 s on one shared H100.", "relaxations with a learned potential, and not DFT, 2 runs (76 to 84 atoms): 1 to 31 s each on one shared H100.", "rev-vdW-DF2 relaxation of a slab in our DFT code, 6 runs (76 to 84 atoms): 52 to 452 s each on 16 vCPUs (AMD EPYC, Intel Xeon).", "rev-vdW-DF2 single point on a slab in our DFT code, with a search for lower electronic states, 3 runs (76 atoms): 40 to 551 s each on 16 vCPUs (AMD EPYC, Intel Xeon).", "a search for a fragment's poses with the learned potential PET-MAD (84 atoms): 333 s on 16 vCPUs (AMD EPYC).", "r²SCAN+rVV10 single point on a slab in our DFT code, with a search for lower electronic states (76 atoms): 171 s on 16 vCPUs (AMD EPYC).", "optB88-vdW single point on a slab in our DFT code, with a search for lower electronic states (76 atoms): 56 s on 16 vCPUs (AMD EPYC).", "RPBE single point on a slab in our DFT code, with a search for lower electronic states (76 atoms): 48 s on 16 vCPUs (AMD EPYC)."]}